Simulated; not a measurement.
{"formula": "Ba2YCu4O8", "space_group": "Cmmm", "property": "relaxed structure and ground state", "method": {"name": "revPBE", "program": "dft", "in_general": "The crystal is relaxed with density functional theory in a plane-wave PAW code, using revPBE, a GGA functional, with spin. DFT starts from a learned potential's guess (PET-MAD or PET-OMat) where that lies near the starting structure, and from the starting structure too where the guess goes far. A few collinear magnetic orders are tried wherever a moment survives, and the relaxation keeps the starting symmetry unless such an order lowers it. All this is at 0 K, for perfectly ordered crystals, without zero-point energy, spin–orbit coupling, a Hubbard U or long-range dispersion forces."}, "structure": {"cell": {"a": 3.914, "b": 27.959, "c": 3.908}, "sites": [["Ba", "4i", 0, 0.1353, 0], ["Y", "2a", 0, 0, 0], ["Cu", "4j", 0, 0.287, 0.5], ["Cu", "4j", 0, 0.4398, 0.5], ["O", "4i", 0, 0.4484, 0], ["O", "4j", 0, 0.0515, 0.5], ["O", "4j", 0, 0.219, 0.5], ["O", "4j", 0, 0.3534, 0.5]], "relaxed_in": "revPBE", "starting_structure": "a measured one from the Crystallography Open Database", "before_relaxation": {"space_group": "Cmmm", "cell": {"a": 3.871, "b": 27.231, "c": 3.84}, "sites": [["Ba", "4i", 0, 0.135, 0], ["Y", "2a", 0, 0, 0], ["Cu", "4j", 0, 0.287, 0.5], ["Cu", "4j", 0, 0.4386, 0.5], ["O", "4i", 0, 0.4475, 0], ["O", "4j", 0, 0.0521, 0.5], ["O", "4j", 0, 0.2182, 0.5], ["O", "4j", 0, 0.3544, 0.5]]}}, "values": {"volume_Å3_per_atom": 14.26, "density_g_per_cm3": 5.79, "formation_energy_eV_per_atom": -1.531, "band_gap_eV": 0.0, "magnetic_order": "none"}, "measured": ["Measured at 295 K: a = 3.871 Å, b = 27.231 Å and c = 3.840 Å (Lightfoot et al., Acta Crystallographica C, 1991; COD 1000031). The relaxed volume is 5.7% larger. In the measured cell, the relaxed fractional coordinates put every atom within 0.04 Å of its measured place."], "notes_on_the_results": {"notes": ["Relaxed Ba₂YCu₄O₈: space group Cmmm, 15 atoms in the primitive cell, 14.26 Å³ per atom, 5.79 g/cm³", "Neighbours: Ba has 10 O (4 at 2.78 and 6 at 3.05 Å). Y has 8 O at 2.43 Å [YO₈ cube]. Cu1 has 4 O (1 at 1.86, 1 at 1.90 and 2 at 1.96 Å) [CuO₄ square, angles 85 to 95°]. Cu2 has 5 O (4 at 1.97 and 1 at 2.42 Å) [CuO₅ square pyramid]. O1 and O2 have 2 Cu at 1.97 Å (166° apart), 2 Y at 2.43 Å and 2 Ba at 3.05 Å. O3 has 3 Cu (1 at 1.90 and 2 at 1.96 Å) and 2 Ba at 3.05 Å. O4 has 2 Cu at 1.86 and 2.42 Å (180° apart) and 4 Ba at 2.78 Å. The shortest Cu–Cu distance is 2.85 Å, Y–Cu 3.24 Å, Ba–Cu 3.47 Å, Ba–Y 3.78 Å, Ba–Ba 3.91 Å and Y–Y 3.91 Å.", "Formation energy: −1.531 eV per atom, from bcc Ba (space group Im-3m), hcp Y (space group P6_3/mmc), fcc Cu (space group Fm-3m) and O₂ molecules.", "Magnetism: no moments. No lower state came from starting with parallel or opposed spins.", "Band gap (revPBE): none, so it is a metal. The density of states at the Fermi level, averaged over about 0.1 eV, is 0.24 per eV per atom."]}, "run_times": {"this_calculation": ["revPBE single point, 11 runs (15 atoms): from 11 s (120 k-points, light settings) to 26 s (120 k-points, spin-polarised, light settings) on 4 vCPUs, summing to 3.0 min.", "revPBE single point, 8 runs: from 12 s (30 atoms, 60 k-points, spin-polarised, light settings) to 29 s (30 atoms, 96 k-points, spin-polarised, light settings) on 16 vCPUs, summing to 2.6 min.", "revPBE relaxation, 2 runs (15 atoms): 15 s (196 k-points, 7 steps) and 21 s (585 k-points, 4 steps) on 16 vCPUs (Intel Xeon).", "revPBE single point with band energies (15 atoms, 196 k-points, bands at 204 k-points): 17 s on 16 vCPUs (Intel Xeon).", "Together these used 68 vCPU-minutes."]}}